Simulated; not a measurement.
{"material": "amorphous SiO₂/largely crystalline HfO₂ with an oxide layer of 75% Dy and 25% Lu", "family": "dipole layers between amorphous silica and largely crystalline hafnia", "design": {"dopant": "Dy", "codopant": "Lu", "share": 25}, "added_cations_1e14_per_cm2": {"Dy": 5.44, "Lu": 1.81}, "method": "Learned potentials made this structure. NEP89 quenched the two films, and PET-MAD relaxed them, and then, with every mass set to 25 u, melted the middle of the stack at 5000 K, held it at 3200 K for 4.5 ps, cooled it to 1400 K in 9 ps and then to 100 K, and relaxed it. r²SCAN in our DFT code at 500 eV (PAW, Γ point, dipole correction) then relaxed it for up to 12 steps, towards 0.12 eV/Å. Atoms tagged 0 stayed where the potentials put them, and those tagged 2 moved as one body. The undoped stacks' and crystalline oxides' values were calculated beforehand in our DFT code, with the same PAW files. A threshold shift is the vacuum step of a blank, which is the same stack with a layer of HfO₂, less this stack's. The learned potential is poor for open 4f shells, so it melted Y in place of Dy, and only the DFT relaxation tells the two apart. There Dy is trivalent, with its 4f electrons held in the core, so their levels are left out of the gap.", "check_against_measurements": "This method missed its check: for six elements, differences between mean shifts were 0.32 V off, where 0.25 was allowed and predicting no change gives 0.44. That supports a large change's direction, and not its size. The other quantities are unchecked. Measured with Dy alone, in other stacks: about −0.25 V from a 1 nm cap, of which an unknown share reached the interface (Van Elshocht et al., Journal of Vacuum Science and Technology B 27, 209, 2009). No measured shift was compared for Lu.", "limits": "There is no silicon channel, gate metal or fixed charge, and the layer was put at the interface by hand. The potentials have no explicit long-range electrostatics. PET-MAD's energies favour large dipoles more than r²SCAN's do, so it probably exaggerates differences between layers. The slab's free faces can set its gap. The melt's height is fixed by an assumed volume for each oxide, which the added thickness mostly repeats.", "note": "This is one small glass. Its step scatters from glass to glass by 0.6 to 1.2 V, depending on the layer, so only the mean of many is a prediction. A state's shares are as our DFT code divides it among the atoms, and another division would give other shares.", "caution": "Some of these results are doubtful; see the notes after them.", "zero_of_the_shifts": "The blank only adds HfO₂ to HfO₂, which should shift nothing, yet its vacuum step lies 0.26 ± 0.05 V from that of the stack with no layer, for an unknown cause. So the zero of these shifts is unsure by about that much, and those from the blank were mostly more negative than the measured ones.", "threshold_shift_of_all_cells_V": {"mean": -0.38, "standard_error": 0.07, "cells": 128, "mean_from_the_stack_with_no_layer": -0.116}, "r2SCAN": {"vacuum_step_hafnia_less_silica_eV": -1.028, "slab_gap_eV": 4.496, "highest_filled_state_shares": {"O": 0.95, "Si": 0.0, "Hf": 0.04, "Dy": 0.0, "Lu": 0.0}, "lowest_empty_state_shares": {"O": 0.5, "Si": 0.01, "Hf": 0.4, "Dy": 0.05, "Lu": 0.04}, "threshold_shift_V": 0.481, "largest_force_left_eV_per_angstrom": 0.508, "dopants": {"Dy": {"effective_coordination_number": 5.19, "oxygen_bond_angstrom": 2.261, "share_of_its_oxygens_on_Si": 0.44, "share_of_its_oxygens_on_Hf": 0.56}, "Lu": {"effective_coordination_number": 5.3, "oxygen_bond_angstrom": 2.221, "share_of_its_oxygens_on_Si": 0.55, "share_of_its_oxygens_on_Hf": 0.55}}, "Si_O_Si_bridges": 42, "oxygens_on_one_Si": 12, "O_O_bonds": 0}, "structure_from_the_learned_potentials": {"cell_angstrom": [10.5, 10.5, 29.0], "elements": "O O Si Si O O O O O Si O O O Si Si Si O O Si O Si O O Si O Si O Si O O O O O O O Si Si O Si O Si Si Si O O O Si Si O Si O O O O Si O O Si O O O O O O Si O O O O O Si O Hf O O O O Hf Hf Hf O O O O O Hf O Hf O Hf O O O O Hf Hf O O Hf O O O Hf Hf Hf O O O O Hf O O Hf O O Hf Hf O O O O O O O O Hf O Hf O O O O Hf O O O Hf Hf O Hf O O Hf O O O Dy O O O O O Dy Dy Dy Lu Dy O O O O Dy O Lu", "tags": "01011100010100111110101100111011011000000010000101000001101110110101001122121222111121212111222212121112122211222112112212211112111212212221121211111111111111111111", "positions_angstrom": [[4.548, 9.423, 6.161], [9.856, 3.438, 9.255], [1.286, 8.733, 8.77], [0.695, 2.589, 9.651], [3.809, 1.656, 18.308], [3.16, 9.153, 14.595], [8.358, 1.677, 8.331], [8.595, 7.397, 7.625], [8.01, 4.345, 7.436], [4.274, 6.545, 10.148], [7.079, 8.586, 5.672], [0.819, 1.475, 10.842], [4.397, 6.359, 8.548], [4.321, 5.8, 7.052], [5.686, 8.493, 12.053], [3.581, 10.35, 13.542], [8.374, 9.681, 15.09], [8.635, 6.133, 9.866], [10.192, 4.488, 13.285], [0.946, 1.65, 8.313], [9.34, 7.344, 9.096], [2.76, 8.645, 8.083], [5.914, 1.17, 9.549], [4.846, 4.084, 11.677], [8.089, 6.135, 5.445], [7.242, 4.876, 6.092], [7.034, 9.2, 11.452], [4.396, 1.744, 9.609], [3.372, 0.738, 10.303], [6.336, 0.711, 5.189], [5.323, 5.455, 10.846], [3.365, 4.306, 12.307], [6.229, 2.314, 7.229], [8.772, 7.409, 12.372], [8.926, 4.055, 12.367], [0.662, 1.818, 6.702], [0.393, 9.435, 6.095], [3.767, 2.085, 8.163], [6.037, 2.273, 5.631], [2.039, 2.406, 6.127], [8.977, 3.139, 7.9], [6.831, 1.205, 8.229], [1.961, 0.302, 10.972], [0.237, 0.528, 5.796], [6.647, 10.227, 7.608], [4.456, 2.57, 5.49], [3.451, 2.866, 6.746], [9.294, 0.059, 14.061], [1.895, 8.942, 5.654], [2.124, 4.82, 11.35], [9.952, 2.892, 6.618], [6.951, 3.549, 5.12], [3.434, 4.455, 7.028], [9.718, 8.455, 5.502], [8.378, 7.651, 6.037], [4.602, 3.052, 10.493], [1.724, 3.762, 10.173], [3.227, 8.516, 6.509], [9.389, 9.868, 12.568], [0.874, 5.124, 12.346], [4.854, 9.681, 12.77], [3.613, 6.975, 6.181], [6.112, 3.853, 12.626], [2.77, 6.148, 10.638], [6.135, 9.835, 6.111], [9.138, 8.704, 10.04], [0.512, 7.299, 8.947], [0.294, 3.495, 14.423], [0.296, 9.447, 7.708], [5.799, 5.492, 6.485], [8.616, 8.824, 11.574], [1.453, 9.482, 10.189], [1.401, 0.128, 22.351], [5.235, 8.882, 21.872], [1.102, 7.232, 20.186], [0.032, 0.132, 23.824], [3.612, 5.44, 18.267], [9.238, 1.877, 23.451], [1.4, 7.128, 22.35], [9.238, 8.876, 23.454], [3.481, 9.256, 19.034], [9.14, 0.265, 19.382], [3.976, 7.054, 20.103], [8.699, 8.715, 17.945], [5.281, 7.131, 23.83], [2.564, 7.218, 18.69], [8.092, 0.127, 23.879], [5.128, 5.314, 19.735], [2.512, 1.878, 22.067], [10.208, 5.35, 19.733], [1.14, 3.725, 20.209], [1.93, 3.66, 16.56], [0.033, 7.13, 23.824], [8.092, 3.628, 23.878], [3.985, 8.876, 23.455], [6.649, 7.128, 22.356], [0.249, 7.498, 15.511], [10.485, 5.384, 21.866], [1.566, 8.974, 15.857], [7.76, 1.878, 22.068], [9.094, 6.982, 19.636], [9.119, 3.597, 19.407], [7.771, 3.592, 17.597], [1.4, 3.628, 22.35], [5.244, 8.711, 19.81], [8.092, 7.127, 23.88], [5.281, 0.13, 23.828], [7.761, 5.379, 22.067], [2.126, 0.352, 16.546], [5.355, 2.02, 19.748], [7.763, 8.877, 22.068], [5.281, 3.63, 23.83], [3.984, 5.377, 23.456], [3.966, 3.582, 19.891], [1.1, 5.546, 18.266], [3.985, 1.876, 23.457], [10.073, 8.856, 19.525], [1.055, 1.977, 18.322], [10.486, 8.882, 21.867], [5.234, 5.382, 21.872], [6.514, 7.068, 20.184], [0.032, 3.629, 23.822], [2.84, 3.629, 23.878], [7.066, 7.15, 16.043], [9.0, 5.33, 17.353], [10.19, 1.896, 19.779], [6.443, 3.631, 20.295], [6.65, 0.127, 22.356], [6.059, 0.094, 20.169], [5.839, 10.371, 16.32], [9.138, 2.115, 16.934], [2.84, 0.127, 23.878], [7.56, 6.97, 18.049], [10.485, 1.883, 21.865], [2.514, 8.878, 22.064], [1.117, 0.158, 20.215], [9.237, 5.378, 23.452], [6.649, 3.628, 22.356], [5.234, 1.883, 21.872], [2.409, 3.784, 18.528], [1.011, 8.954, 18.063], [2.839, 7.128, 23.877], [2.282, 0.252, 18.524], [2.512, 5.378, 22.066], [4.792, 7.948, 10.752], [2.311, 0.036, 12.522], [7.58, 5.72, 11.608], [6.144, 7.296, 13.036], [2.998, 7.771, 16.741], [6.496, 5.169, 18.207], [4.008, 1.189, 14.32], [6.593, 1.962, 18.139], [0.369, 5.335, 16.116], [5.135, 8.344, 15.931], [8.612, 7.539, 14.623], [7.623, 3.224, 13.976], [7.89, 0.139, 17.246], [8.638, 1.501, 13.941], [6.682, 3.263, 15.863], [0.262, 0.043, 14.819], [5.869, 8.187, 17.992], [4.899, 1.734, 16.214], [9.359, 5.459, 14.344], [0.647, 1.958, 15.975]]}, "structure_after_r2SCAN": {"cell_angstrom": [10.5, 10.5, 29.0], "elements": "O O Si Si O O O O O Si O O O Si Si Si O O Si O Si O O Si O Si O Si O O O O O O O Si Si O Si O Si Si Si O O O Si Si O Si O O O O Si O O Si O O O O O O Si O O O O O Si O Hf O O O O Hf Hf Hf O O O O O Hf O Hf O Hf O O O O Hf Hf O O Hf O O O Hf Hf Hf O O O O Hf O O Hf O O Hf Hf O O O O O O O O Hf O Hf O O O O Hf O O O Hf Hf O Hf O O Hf O O O Dy O O O O O Dy Dy Dy Lu Dy O O O O Dy O Lu", "tags": "01011100010100111110101100111011011000000010000101000001101110110101001122121222111121212111222212121112122211222112112212211112111212212221121211111111111111111111", "positions_angstrom": [[4.548, 9.423, 6.161], [9.862, 3.469, 9.224], [1.286, 8.733, 8.77], [0.662, 2.585, 9.628], [3.638, 1.345, 17.946], [3.122, 9.024, 14.273], [8.358, 1.677, 8.331], [8.595, 7.397, 7.625], [8.01, 4.345, 7.436], [4.25, 6.528, 10.149], [7.079, 8.586, 5.672], [0.648, 1.48, 10.812], [4.397, 6.359, 8.548], [4.321, 5.8, 7.052], [5.397, 8.677, 12.008], [3.386, 10.385, 13.381], [8.089, 9.373, 14.841], [8.782, 5.961, 9.75], [10.136, 4.161, 12.993], [0.946, 1.65, 8.313], [9.358, 7.275, 9.06], [2.76, 8.645, 8.083], [5.876, 1.154, 9.534], [4.877, 4.084, 11.657], [8.089, 6.135, 5.445], [7.242, 4.876, 6.092], [6.808, 9.152, 11.351], [4.366, 1.763, 9.617], [3.244, 0.882, 10.338], [6.336, 0.711, 5.189], [5.354, 5.509, 10.903], [3.388, 4.253, 12.29], [6.229, 2.314, 7.229], [8.361, 7.247, 12.285], [9.03, 3.6, 11.96], [0.662, 1.818, 6.702], [0.393, 9.435, 6.095], [3.767, 2.085, 8.163], [6.037, 2.273, 5.631], [2.039, 2.406, 6.127], [8.977, 3.139, 7.9], [6.831, 1.205, 8.229], [1.828, 0.354, 10.94], [0.237, 0.528, 5.796], [6.647, 10.227, 7.608], [4.456, 2.57, 5.49], [3.451, 2.866, 6.746], [9.129, -0.251, 13.955], [1.895, 8.942, 5.654], [2.148, 4.727, 11.307], [9.952, 2.892, 6.618], [6.951, 3.549, 5.12], [3.434, 4.455, 7.028], [9.718, 8.455, 5.502], [8.378, 7.651, 6.037], [4.66, 3.131, 10.401], [1.776, 3.675, 10.126], [3.227, 8.516, 6.509], [9.176, 9.728, 12.407], [0.846, 4.979, 12.256], [4.62, 10.041, 12.375], [3.613, 6.975, 6.181], [6.17, 3.787, 12.557], [2.755, 6.06, 10.6], [6.135, 9.835, 6.111], [8.983, 8.562, 10.013], [0.512, 7.299, 8.947], [0.179, 3.239, 14.197], [0.296, 9.447, 7.708], [5.799, 5.492, 6.485], [8.341, 8.683, 11.49], [1.408, 9.504, 10.164], [1.193, -0.248, 21.922], [5.027, 8.506, 21.443], [0.98, 6.875, 19.763], [-0.176, -0.245, 23.395], [3.51, 5.028, 17.83], [9.03, 1.501, 23.022], [1.192, 6.752, 21.921], [9.03, 8.5, 23.025], [3.44, 8.925, 18.557], [8.921, -0.265, 19.071], [3.86, 6.714, 19.616], [8.845, 8.206, 17.386], [5.073, 6.754, 23.401], [2.452, 6.838, 18.23], [7.884, -0.249, 23.45], [4.956, 4.95, 19.31], [2.304, 1.502, 21.638], [10.053, 4.972, 19.294], [0.964, 3.383, 19.785], [1.748, 3.254, 16.242], [-0.175, 6.754, 23.395], [7.884, 3.252, 23.449], [3.777, 8.5, 23.026], [6.441, 6.752, 21.927], [0.248, 7.051, 15.132], [10.277, 5.007, 21.438], [1.526, 8.599, 15.504], [7.552, 1.502, 21.638], [8.947, 6.641, 19.349], [8.926, 3.225, 19.241], [7.605, 3.207, 17.542], [1.192, 3.252, 21.921], [5.136, 8.39, 19.391], [7.884, 6.751, 23.452], [5.073, -0.247, 23.399], [7.553, 5.003, 21.638], [1.965, -0.002, 16.201], [5.14, 1.642, 19.375], [7.555, 8.501, 21.639], [5.073, 3.253, 23.401], [3.776, 5.001, 23.027], [3.793, 3.238, 19.563], [1.032, 5.207, 17.883], [3.777, 1.5, 23.028], [10.013, 8.439, 19.119], [0.954, 1.587, 17.987], [10.278, 8.506, 21.438], [5.026, 5.006, 21.444], [6.342, 6.705, 19.73], [-0.176, 3.253, 23.393], [2.632, 3.252, 23.449], [6.952, 6.722, 15.777], [8.984, 4.898, 17.184], [9.94, 1.442, 19.273], [6.296, 3.242, 19.808], [6.442, -0.249, 21.927], [5.907, -0.249, 19.8], [5.638, 10.168, 15.858], [9.046, 1.658, 17.042], [2.632, -0.249, 23.45], [7.469, 6.663, 17.78], [10.277, 1.506, 21.436], [2.306, 8.502, 21.635], [0.921, -0.273, 19.777], [9.029, 5.001, 23.023], [6.441, 3.252, 21.927], [5.026, 1.507, 21.443], [2.264, 3.385, 18.177], [1.01, 8.529, 17.647], [2.631, 6.751, 23.448], [2.158, -0.127, 18.14], [2.304, 5.002, 21.636], [4.587, 7.971, 10.741], [2.022, 0.065, 12.497], [7.751, 5.353, 11.403], [5.59, 7.748, 13.295], [3.005, 7.396, 16.31], [6.385, 4.869, 17.846], [3.707, 1.214, 14.196], [6.395, 1.547, 17.801], [0.286, 4.939, 15.817], [5.08, 8.098, 15.44], [8.574, 7.24, 14.552], [7.723, 3.074, 13.892], [7.58, -0.404, 17.04], [8.793, 1.314, 14.109], [6.695, 2.971, 15.672], [0.082, -0.491, 14.666], [6.173, 8.315, 17.65], [4.839, 1.573, 15.952], [9.051, 5.066, 13.925], [0.432, 1.551, 15.718]]}, "notes_on_the_results": {"known_limit": "Where our DFT code holds a lanthanide's 4f shell in the core, it uses pslibrary's PAW files with an added f projector. That projector was set by agreement with VASP, so a repeat in VASP isn't wholly independent. "}, "run_times": ["melt and quench of 2 cells with the learned potential PET-MAD, 64 runs (164 atoms): 1,991 to 6,834 s each on 4 vCPUs (AMD EPYC, Intel Xeon).", "r²SCAN relaxation in our DFT code, 128 runs (164 atoms): 151 to 884 s each on 16 vCPUs (AMD EPYC, Intel Xeon).", "HSE06 single point in our DFT code, 4 runs (164 atoms): 485 to 964 s each on 16 vCPUs (AMD EPYC, Intel Xeon)."]}